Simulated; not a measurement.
{"formula": "LiGe2MoO6", "space_group": "C2/c", "property": "Bader charges", "method": {"name": "r²SCAN+U (U = 2.7 eV on Mo), with Bader's analysis of the density", "program": "our DFT code", "known_error": "In our tests on over 100 crystals, our DFT code's and VASP's mean charges of an element differed by 0.01 e in the median, and by about 0.3 e at most, in perchlorates, where our DFT code's match a calculation with all the electrons."}, "notes": ["A Bader charge is not an oxidation state: in a salt it's usually smaller, and in an alloy it also counts how the atoms share the space.", "Our own script averages the atoms' charges, and gives any maximum of the density on a bond between two like atoms of a non-metal or metalloid to those atoms.", "The remaining notes are on the crystal's structure and ground state.", "The gap in r²SCAN+U may be too narrow, but a U on Mo or W can also open a gap in a crystal that is really a metal.", "r²SCAN+U can choose the wrong magnetic order, or give one to a crystal that really has none."], "caution": "The crystal's structure or ground state is in some doubt; see the notes after the results.", "structure": {"cell": {"a": 9.918, "b": 9.057, "c": 5.295, "beta": 103.58}, "sites": [["Li", "4e", 0, 0.2662, 0.25], ["Ge", "8f", 0.1968, 0.4076, 0.7687], ["Mo", "4e", 0, 0.9077, 0.25], ["O", "8f", 0.1196, 0.0893, 0.1423], ["O", "8f", 0.1191, 0.2512, 0.619], ["O", "8f", 0.1427, 0.4393, 1.0604]], "relaxed_in": "r²SCAN+U (U = 2.7 eV on Mo)", "starting_structure": "a calculated one from the Alexandria database"}, "values": {"mean_charges_e": {"Li": 0.92, "Ge": 2.48, "Mo": 2.01, "O": -1.31}, "mean_basin_volumes_Å3": {"Li": 3.3, "Ge": 7.8, "Mo": 12.2, "O": 14.1}}, "ground_state": {"method": "r²SCAN+U", "program": "our DFT code", "energy_above_hull_meV_per_atom": 0, "magnetic_order": "antiferromagnetic"}, "notes_on_the_results": {"notes": ["The remaining notes are on the crystal's structure and ground state.", "A U works against bonds between atoms of Mo or W, and favours moments in their place. In this crystal, atoms of Mo or W have moments, and their polyhedra share edges or faces. Not all such neighbours really bond. But if these do, their moments, their couplings and the gap may be false, and a form with shorter bonds may be more stable. An oxide may also seem much more stable than it is: of 36 with such moments, the U lowered the energy above the hull in 28, and by over 100 meV per atom in 11."]}, "run_times": {"this_property": ["Our DFT code, r²SCAN+U single point with Bader charges (20 atoms, 180 k-points, spin-polarised): 71 s on 16 vCPUs (Intel Xeon)."]}}